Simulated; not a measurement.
{"formula": "Na4Al3Si3O12Cl", "space_group": "P-43n", "property": "relaxed structure and formation energy", "method": {"name": "r²SCAN", "program": "dft", "known_error": "On oxides and halides in our tests, it missed measured formation enthalpies by 0.07 eV per atom and volumes by 1% on average. Its competing phases and elements may have used any of our builds. Put on one zero, their energies agreed within 0.13 meV per atom in nine of ten, but about one magnetic run in fifty ended in another state."}, "notes": ["A learned potential took the relaxation's first steps, and DFT finished it. No distortion of lower symmetry was looked for, except any that an order of spins or orbitals brings, so the crystal may be unstable against one.", "The hull is built from a list of measured and predicted phases of these elements, in the same method. Most of those were relaxed by a learned potential and then loosely by DFT, which in a few left the potential's cell as it was.", "The gap in r²SCAN is typically 20 to 30% too narrow, by our tests."], "values": {"formation_energy_eV_per_atom": -2.919, "energy_above_hull_meV_per_atom": 0, "cohesive_energy_eV_per_atom": 5.72, "band_gap_eV": 5.41, "gap_is_direct": true, "least_direct_gap_eV": 5.41, "density_g_per_cm3": 2.31, "volume_Å3_per_atom": 15.15, "magnetic_order": "none", "dimensions_of_bonding": 3, "is_polar": false, "nearest_neighbours_Å": {"Si–O": 1.62, "Al–O": 1.74, "Na–O": 2.33, "Na–Cl": 2.72}, "neighbours": {"Na": "6 O (3 at 2.33 and 3 at 3.10 Å) and 1 Cl at 2.72 Å", "Al": "4 O at 1.74 Å [AlO₄ tetrahedron]", "Si": "4 O at 1.62 Å [SiO₄ tetrahedron]", "O": "1 Si at 1.62 Å, 1 Al at 1.74 Å (Si–O–Al 137°) and 2 Na at 2.33 and 3.10 Å", "Cl": "4 Na at 2.72 Å"}, "shortest_distances_of_other_pairs_Å": {"Al–Si": 3.13, "Na–Al": 3.33, "Na–Si": 3.33}, "lowest_mixture_of_other_formulas": [{"formula": "NaAlSiO4", "space_group": "Pca2_1", "share_of_atoms": 0.913, "formation_energy_eV_per_atom": -2.976, "structure_is_from": "the Materials Project"}, {"formula": "NaCl", "space_group": "Fm-3m", "share_of_atoms": 0.087, "formation_energy_eV_per_atom": -2.098, "structure_is_from": "the Materials Project"}], "energy_above_that_mixture_meV_per_atom": -19}, "measured": ["Measured at 301 K: a = 8.887 Å (Hassan et al., American Mineralogist 89, 359, 2004; COD 9003318). The relaxed volume is 0.7% smaller. In the measured cell, the relaxed fractional coordinates put every atom within 0.03 Å of its measured place.", "Measured: density 2.3 g/cm³ (sodalite, natural mineral).", "Measured: density 2.25 g/cm³ (sodalite).", "Measured: formation enthalpy -13458 kJ/mol for Na8Al6Si6O24Cl2, or -3.0322 eV/atom (sodalite, 298.15 K).", "Measured: formation enthalpy -3.0322 eV/atom (sodalite, 298.15 K).", "Measured: volume 15.27 Å³/atom (331 K, diffraction).", "Measured: volume 15.26 Å³/atom (316 K, diffraction).", "Measured: volume 15.26 Å³/atom (301 K, diffraction)."], "structure": {"cell": {"a": 8.867}, "sites": [["Na", "8e", 0.1771, 0.1771, 0.1771], ["Al", "6c", 0.25, 0.5, 0], ["Si", "6d", 0.25, 0, 0.5], ["O", "24i", 0.0641, 0.3612, 0.649], ["Cl", "2a", 0, 0, 0]], "relaxed_in": "r²SCAN", "before_relaxation": {"source": "a measured one from the Crystallography Open Database", "space_group": "P-43n", "cell": {"a": 8.887}, "sites": [["Na", "8e", 0.1779, 0.1779, 0.1779], ["Al", "6c", 0.25, 0.5, 0], ["Si", "6d", 0.25, 0, 0.5], ["O", "24i", 0.0611, 0.3603, 0.6501], ["Cl", "2a", 0, 0, 0]]}}, "notes_on_the_results": {"notes": ["Through its 6 O and 1 Cl, Na shares edges with 3 Al and 3 Si, and corners with 9 Na. Through its 4 O, Al shares edges with 4 Na, and corners with 4 Si. Through its 4 O, Si shares edges with 4 Na, and corners with 4 Al.", "The formation energy is relative to bcc Na, fcc Al, diamond Si, O₂ molecules and Cl₂ molecules.", "Learned potentials relaxed some other structures of this formula and put them higher, and DFT didn't calculate them, so one may still be lower. The nearest is in space group C2, and is estimated to lie about 25 meV per atom higher.", "The relaxed crystal is itself among the listed phases, one from the Materials Project, and the Materials Project or the COD lists a sample in its space group.", "No moments survive from a start with parallel spins.", "The band gap is direct, at Γ."]}, "run_times": {"relaxation_and_ground_state": ["The learned potential PET-MAD, first guess at the structure, which DFT may not use (46 atoms): 10 s on 4 vCPUs (AMD EPYC).", "r²SCAN single point (46 atoms, 3×3×3 k-mesh, spin-polarised): 17 s on 16 vCPUs (AMD EPYC).", "r²SCAN single point (46 atoms, 54 k-points): 31 s on 4 vCPUs (AMD EPYC).", "r²SCAN relaxation (46 atoms, 3×3×3 k-mesh, 4 steps): 14 s on 16 vCPUs (AMD EPYC).", "r²SCAN single point with band energies, 2 runs (46 atoms, 3×3×3 k-mesh, bands at 26 k-points): 22 to 28 s each on 16 vCPUs (AMD EPYC).", "r²SCAN single point with band energies (46 atoms, 3×3×3 k-mesh, bands at 3 k-points): 31 s on 4 vCPUs (AMD EPYC).", "Together these used 26 vCPU-minutes."]}}